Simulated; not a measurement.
{"formula": "BaCo3O6", "space_group": "C2/m", "property": "orbital make-up of the electronic states", "method": {"name": "r²SCAN+U (U = 2.3 eV on Co), with Löwdin's projections of the states", "program": "our DFT code", "known_error": "In our tests on eleven compounds of Cr to Ni, VASP's U, which acts on other orbitals than our DFT code's, gave the d states 1 to 9 points more of the valence edge, in one made the lowest empty state another band's, and moved the d states' centre up by up to 0.4 eV and the anion's p down by up to 0.6 in the five where those were compared, while another choice of orbitals often changes a share by 10 to 60% of itself."}, "notes": ["Our DFT code projects the states on free atoms' orbitals, made orthogonal by Löwdin's method, and our own script averages over energy, so counts and shares are approximate.", "A shell's centre is the mean energy of the middle 80% of its filled states, over all its element's atoms, and its marks are the means around their 10% and 90% points. Its count includes its share of the bonds, so a formally empty shell has one too.", "What a shell has below the lowest energy that is counted, as in the 2s bands of N, O and F, is left out, so its count can be short.", "Energies are from the valence-band top, and states are counted down to −12 eV, or −17 for Ba 5p. A shell may have gaps between its marks, so its centre is a mean and needn't be a level. Weight in a distant band can pull a mark far out, and the centre too.", "The U lowers the filled states of the shell that it acts on and raises the empty ones, so these figures depend on its size.", "The shares of the highest filled and the lowest empty state are means over any states that are degenerate with them. Those within 0.3 eV can differ, since a flatter band nearby can outweigh that state.", "The rest of the states lies in shells that aren't named, such as most elements' outer s, or in no orbital, as between the atoms. Most metals' empty p shells aren't projected on, so their neighbours' counts and shares take in part of that weight.", "The empty d shell of Ba is projected on for the shares, and not for the counts.", "The d shell of Ba is wide enough to take in part of the neighbours' states, so its weight in the filled states can be too high.", "These states are calculated without spin–orbit coupling, which would split Ba 5p.", "The remaining notes are on the crystal's structure and ground state.", "In our tests on oxides, the gap in r²SCAN with a U missed measured ones by 0.5 eV on average, and was about as often too wide as too narrow.", "r²SCAN+U can choose the wrong magnetic order, or give one to a crystal that really has none."], "caution": "The crystal's structure or ground state is in some doubt; see the notes after the results.", "structure": {"cell": {"a": 4.897, "b": 8.451, "c": 6.326, "beta": 103.55}, "sites": [["Ba", "2a", 0, 0, 0], ["Co", "2d", 0, 0.5, 0.5], ["Co", "4h", 0, 0.1674, 0.5], ["O", "4i", 0.2199, 0, 0.6576], ["O", "8j", 0.2128, 0.3347, 0.6595]], "relaxed_in": "r²SCAN+U (U = 2.3 eV on Co)", "starting_structure": "a guess, made by putting other elements into another crystal's structure, and relaxing or resizing it with learned potentials"}, "values": {"filled_shells": {"Ba 5p": {"electrons_per_atom": 5.9, "centre_eV": -11.23, "lower_mark_eV": -11.3, "upper_mark_eV": -9.9}, "Co 3d": {"electrons_per_atom": 7.1, "centre_eV": -2.42, "lower_mark_eV": -5.5, "upper_mark_eV": -0.3}, "O 2p": {"electrons_per_atom": 5.0, "centre_eV": -3.13, "lower_mark_eV": -5.6, "upper_mark_eV": -0.7}}, "shares_within_0.3_eV_of_the_valence_band_top_percent": {"Co 3d": 58, "O 2p": 39, "Ba 5d": 1, "the rest": 2}, "shares_within_0.3_eV_of_the_conduction_band_bottom_percent": {"Co 3d": 80, "O 2p": 17, "Ba 5d": 1, "the rest": 2}, "shares_of_the_highest_filled_state_percent": {"Co 3d": 56, "O 2p": 42, "Ba 5d": 1, "the rest": 2}, "shares_of_the_lowest_empty_state_percent": {"Co 3d": 84, "O 2p": 11, "Ba 5d": 2, "the rest": 3}}, "ground_state": {"method": "r²SCAN+U", "program": "our DFT code", "energy_above_hull_meV_per_atom": 0, "magnetic_order": "antiferromagnetic"}, "notes_on_the_results": {"notes": ["The highest energy at which Ba 5p holds most of the states is −11.01 eV, and the next band begins 4.35 eV above that.", "The remaining notes are on the crystal's structure and ground state.", "The electrons with a U may settle in several states, and this is the lowest that a search found in this cell."]}, "run_times": {"this_property": ["Our DFT code, r²SCAN+U single point with density of states, 2 runs (20 atoms, 72 k-points, 756-point k-mesh for the density of states, spin-polarised): 48 to 61 s each on 16 vCPUs (AMD EPYC).", "Of these, the runs added for the analysis of the shells (methods run: r²SCAN+U) used 13 vCPU-minutes.", "Of these, the runs added for the analysis of the band edges (methods run: r²SCAN+U) used 16 vCPU-minutes.", "A calculation may also rest on runs that weren't added for it."]}}